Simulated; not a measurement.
{"formula": "Ca4FeAl5Si6O24(OH)2", "space_group": "Pm", "property": "relaxed structure and formation energy", "method": {"name": "r²SCAN+U (U = 2.5 eV on Fe)", "program": "dft", "known_error": "On oxides and halides with a U in our tests, it missed measured formation enthalpies by 0.03 eV per atom and volumes by 1% on average. Its competing phases and elements may have used any of our builds. Put on one zero, their energies agreed within 0.13 meV per atom in nine of ten, but about one magnetic run in fifty ended in another state."}, "notes": ["A learned potential took the relaxation's first steps, and DFT finished it. No distortion of lower symmetry was looked for, except any that an order of spins or orbitals brings, so the crystal may be unstable against one.", "The hull is built from a list of measured and predicted phases of these elements, in the same method. Most of those were relaxed by a learned potential and then loosely by DFT, which in a few left the potential's cell as it was.", "The energies of the metals with a U, and of O₂, F₂ and Cl₂, each have a shift that is fitted to measured formation enthalpies.", "A label such as Ca1 counts that element's sites, in the structure's order.", "Our list of phases has no other structure of this formula, so none was compared.", "The relaxed crystal is itself among the listed phases, one from the Materials Project.", "Its gap is called direct or indirect in the zone of the magnetic cell, which is twice as large as the crystal's primitive cell and folds its bands.", "In our tests on oxides, the gap in r²SCAN with a U missed measured ones by 0.5 eV on average, and was about as often too wide as too narrow.", "r²SCAN+U can choose the wrong magnetic order, or give one to a crystal that really has none."], "structure": {"cell": {"a": 8.893, "b": 5.611, "c": 10.14, "beta": 115.39}, "sites": [["Ca", "1a", 0, 0, 0], ["Ca", "1a", 0.1523, 0, 0.7313], ["Ca", "1b", 0.3715, 0.5, 0.5821], ["Ca", "1b", 0.5151, 0.5, 0.306], ["Fe", "1a", 0.0529, 0, 0.379], ["Al", "1b", 0.4726, 0.5, 0.9304], ["Al", "2c", 0.7582, 0.2503, 0.1542], ["Al", "2c", 0.7634, 0.2508, 0.6566], ["H", "1a", 0.8128, 0, 0.4784], ["H", "1b", 0.7099, 0.5, 0.8348], ["Si", "1a", 0.4208, 0, 0.1058], ["Si", "1a", 0.4472, 0, 0.4322], ["Si", "1a", 0.578, 0, 0.839], ["Si", "1b", 0.0855, 0.5, 0.8824], ["Si", "1b", 0.0988, 0.5, 0.2033], ["Si", "1b", 0.9431, 0.5, 0.4735], ["O", "1a", 0.2426, 0, 0.9751], ["O", "1a", 0.2887, 0, 0.4673], ["O", "1a", 0.3937, 0, 0.2563], ["O", "1a", 0.6985, 0, 0.7523], ["O", "1a", 0.7206, 0, 0.0117], ["O", "1a", 0.8074, 0, 0.2843], ["O", "1a", 0.8424, 0, 0.5827], ["O", "1b", 0.1335, 0.5, 0.0573], ["O", "1b", 0.251, 0.5, 0.8583], ["O", "1b", 0.2744, 0.5, 0.338], ["O", "1b", 0.6836, 0.5, 0.7311], ["O", "1b", 0.7021, 0.5, 0.0234], ["O", "1b", 0.8012, 0.5, 0.3001], ["O", "1b", 0.8252, 0.5, 0.5609], ["O", "2c", 0.0643, 0.2684, 0.5132], ["O", "2c", 0.4619, 0.2375, 0.8052], ["O", "2c", 0.5235, 0.2472, 0.1088], ["O", "2c", 0.5565, 0.2383, 0.4979], ["O", "2c", 0.9726, 0.2645, 0.8131], ["O", "2c", 0.9914, 0.2562, 0.1949]], "relaxed_in": "r²SCAN+U (U = 2.5 eV on Fe)", "before_relaxation": {"source": "a calculated one from the Materials Project", "space_group": "Pm", "cell": {"a": 8.976, "b": 5.68, "c": 10.264, "beta": 115.31}, "sites": [["Ca", "1a", 0, 0, 0], ["Ca", "1a", 0.1508, 0, 0.7336], ["Ca", "1b", 0.3682, 0.5, 0.5786], ["Ca", "1b", 0.5195, 0.5, 0.3103], ["Fe", "1a", 0.0509, 0, 0.3775], ["Al", "1b", 0.4711, 0.5, 0.9312], ["Al", "2c", 0.7567, 0.2501, 0.155], ["Al", "2c", 0.7611, 0.2506, 0.6571], ["H", "1a", 0.8215, 0, 0.4833], ["H", "1b", 0.6997, 0.5, 0.8307], ["Si", "1a", 0.4208, 0, 0.1079], ["Si", "1a", 0.4458, 0, 0.4321], ["Si", "1a", 0.5771, 0, 0.8408], ["Si", "1b", 0.0826, 0.5, 0.8827], ["Si", "1b", 0.0974, 0.5, 0.2036], ["Si", "1b", 0.9416, 0.5, 0.4736], ["O", "1a", 0.2425, 0, 0.9767], ["O", "1a", 0.2857, 0, 0.4651], ["O", "1a", 0.3933, 0, 0.2574], ["O", "1a", 0.6969, 0, 0.7532], ["O", "1a", 0.7205, 0, 0.0126], ["O", "1a", 0.8064, 0, 0.2844], ["O", "1a", 0.8421, 0, 0.5854], ["O", "1b", 0.126, 0.5, 0.0555], ["O", "1b", 0.2506, 0.5, 0.8619], ["O", "1b", 0.275, 0.5, 0.3357], ["O", "1b", 0.6794, 0.5, 0.7289], ["O", "1b", 0.7, 0.5, 0.0247], ["O", "1b", 0.8, 0.5, 0.3006], ["O", "1b", 0.8219, 0.5, 0.56], ["O", "2c", 0.0625, 0.2685, 0.5131], ["O", "2c", 0.4608, 0.2373, 0.807], ["O", "2c", 0.5234, 0.2469, 0.1115], ["O", "2c", 0.5544, 0.2377, 0.4991], ["O", "2c", 0.9706, 0.265, 0.8129], ["O", "2c", 0.991, 0.2559, 0.1967]]}}, "values": {"formation_energy_eV_per_atom": -3.114, "energy_above_hull_meV_per_atom": 2, "band_gap_eV": 2.79, "gap_is_direct": true, "least_direct_gap_eV": 2.79, "density_g_per_cm3": 3.41, "volume_Å3_per_atom": 10.39, "magnetic_order": "antiferromagnetic", "kind_of_order_is_decided_in_this_method": true, "net_moment_μB_per_formula_unit": 0.0, "dimensions_of_bonding": 3, "is_polar": true, "nearest_neighbours_Å": {"H–O": 0.97, "Si–O": 1.57, "Al–O": 1.78, "Fe–O": 1.89, "Ca–O": 2.24}, "neighbours": {"Ca1": "9 O at 2.28 to 3.00 Å [1 more O at 3.35 Å]", "Ca2": "10 O at 2.25 to 3.05 Å [1 more O at 3.38 Å]", "Ca3": "10 O (1 at 2.24 and 9 at 2.53 to 3.01 Å) [1 more O at 3.40 Å]", "Ca4": "10 O at 2.30 to 3.25 Å and 2 Si at 3.25 Å [4 more O at 3.88 to 3.91 Å]", "Fe": "6 O at 1.89 to 2.23 Å [FeO₆ octahedron, uneven bonds, angles 77 to 103°]", "Al1": "6 O (4 at 1.78 to 1.92 and 2 at 2.19 Å) [AlO₆ octahedron, uneven bonds, angles 78 to 100°]", "Al2": "6 O at 1.85 to 1.95 Å [AlO₆ octahedron, angles 84 to 96°]", "Al3": "6 O at 1.85 to 1.93 Å [AlO₆ octahedron, angles 84 to 96°]", "H1 and H2": "1 O at 0.97 to 0.98 Å, facing 1 O at 1.94 to 1.95 Å (O–H···O 166 to 167°)", "Si1, Si2, Si4, Si5 and Si6": "4 O at 1.57 to 1.67 Å [SiO₄ tetrahedron, angles 102 to 114°]", "Si3": "4 O (2 at 1.63, 1 at 1.65 and 1 at 1.66 Å) [SiO₄ tetrahedron, angles 101 to 113°]", "O1 and O10": "1 Si at 1.57 Å and 2 Ca at 2.24 to 2.30 Å", "O2": "1 Si at 1.60 Å, 1 Fe at 1.89 Å (Si–O–Fe 143°) and 2 Ca at 3.01 Å", "O3": "2 Si at 1.64 Å (157° apart) and 2 Ca at 2.97 Å", "O4, O5 and O13": "1 Si at 1.65 to 1.67 Å, 2 Al at 1.93 to 1.95 Å and 1 Ca at 2.54 to 2.78 Å", "O6": "2 Al at 1.85 Å and 1 Fe at 1.97 Å", "O7 and O11": "1 H at 0.97 to 0.98 Å, 2 Al at 1.87 Å (Al–O–Al 97 to 98°) and 1 Ca at 2.51 to 2.53 Å", "O8": "2 Si at 1.64 Å (157° apart) and 3 Ca (2 at 3.00 and 1 at 3.25 Å)", "O9": "1 Si at 1.59 Å, 1 Al at 1.78 Å (Si–O–Al 150°) and 2 Ca at 3.05 Å", "O12": "3 Al (1 at 1.84 and 2 at 1.85 Å)", "O14": "1 Si at 1.64 Å, 2 Al at 1.91 Å and 1 Ca at 2.86 Å", "O15": "1 Si at 1.62 Å, 1 Fe at 2.00 Å (Si–O–Fe 127°) and 2 Ca at 2.51 and 2.83 Å", "O16": "1 Si at 1.63 Å, 1 Al at 1.92 Å (Si–O–Al 130°) and 2 Ca at 2.53 and 2.85 Å", "O17": "1 Si at 1.65 Å, 2 Al at 1.93 and 2.19 Å and 1 Ca at 2.48 Å", "O18 and O19": "1 Si at 1.62 to 1.63 Å, 1 Al at 1.85 to 1.86 Å (Si–O–Al 126 to 128°) and 2 Ca at 2.34 to 2.61 Å", "O20": "1 Si at 1.65 Å, 1 Al at 1.93 Å (Si–O–Al 125°), 1 Fe at 2.23 Å and 1 Ca at 2.47 Å"}, "shortest_distances_of_other_pairs_Å": {"Al–Al": 2.8, "Fe–Al": 2.99, "Al–Si": 3.09, "Si–Si": 3.21, "Fe–Si": 3.25, "Ca–Al": 3.25, "Ca–Fe": 3.29, "Ca–Ca": 3.52}, "lowest_mixture_of_other_formulas": [{"formula": "Ca3Al2Si3O12", "space_group": "Ia-3d", "share_of_atoms": 0.568, "formation_energy_eV_per_atom": -3.401, "structure_is_from": "the Materials Project"}, {"formula": "AlO(OH)", "space_group": "Pnma", "share_of_atoms": 0.136, "formation_energy_eV_per_atom": -2.572, "structure_is_from": "the Materials Project"}, {"formula": "SiO2", "space_group": "P3_221", "share_of_atoms": 0.119, "formation_energy_eV_per_atom": -3.12, "structure_is_from": "the Materials Project"}, {"formula": "CaAl4Si2O10(OH)2", "space_group": "Cc", "share_of_atoms": 0.119, "formation_energy_eV_per_atom": -3.046, "structure_is_from": "the Materials Project"}, {"formula": "Fe2O3", "space_group": "R-3c", "share_of_atoms": 0.057, "formation_energy_eV_per_atom": -1.703, "structure_is_from": "the Materials Project"}], "energy_above_that_mixture_meV_per_atom": 2}, "notes_on_the_results": {"notes": ["Through its 9 to 10 O, each Ca shares a face with 1 Ca, edges with 0 to 2 Ca, 0 to 2 Fe, 3 to 5 Al and 3 to 6 Si, and corners with 2 to 4 Ca and 1 to 3 Si. Through its 6 O, Fe shares edges with 4 Ca and 2 Al, and corners with 5 Si. Through its 6 O, Al1 shares edges with 4 Ca and 2 Al, and corners with 5 Si. Through its 6 O, Al2 shares edges with 2 Ca, 1 Fe and 3 Al, and corners with 4 Si. Through its 6 O, Al3 shares edges with 4 Ca and 2 Al, and corners with 4 Si. Through its 4 O, each Si shares edges with 2 to 4 Ca, and corners with 0 to 2 Ca, 0 to 2 Fe, 2 to 6 Al and 0 to 1 Si (Si–O–Si 157°).", "The formation energy is relative to fcc Ca, Fe's fitted energy, fcc Al, H₂ molecules, diamond Si and O₂'s fitted energy.", "Occupations of the d shells' natural orbitals, out of 1 for each spin, with U = 2.5 eV on Fe: Fe, majority 1.00 × 3, 0.99 × 2 and minority 0.27, 0.21, 0.09 × 2, 0.07."]}, "run_times": {"relaxation_and_ground_state": ["The learned potential PET-OMat, first guess at the structure, which DFT may not use (44 atoms): 16 s on 4 vCPUs (AMD EPYC).", "r²SCAN+U single point, 11 runs: from 24 s (44 atoms, 18 k-points, spin-polarised, light settings) to 7.9 min (44 atoms, 96 k-points, spin-polarised) on 4 vCPUs, summing to 17 min.", "r²SCAN+U single point, 7 runs (spin-polarised): from 9 s (44 atoms, 16 k-points, light settings) to 70 s (88 atoms, 48 k-points) on 16 vCPUs, summing to 2.8 min.", "r²SCAN+U single point (44 atoms, 100 k-points, spin-polarised): 5 s on one H100 GPU.", "r²SCAN+U relaxation (44 atoms, 24 k-points, spin-polarised, 6 steps): 3.2 min on 4 vCPUs (Intel Xeon Platinum 8488C).", "r²SCAN+U relaxation (44 atoms, 24 k-points, spin-polarised, 8 steps): 8 s on one H100 GPU.", "r²SCAN+U search for the lowest filling of the orbitals (44 atoms, 9 k-points, spin-polarised, light settings): 50 s on 4 vCPUs (Intel Xeon 6975P-C).", "r²SCAN+U single point with band energies (88 atoms, 48 k-points, bands at 63 k-points, spin-polarised): 13 s on one H100 GPU.", "r²SCAN+U single point with band energies (88 atoms, 48 k-points, bands at 20 k-points, spin-polarised): 2.9 min on 16 vCPUs (AMD EPYC).", "Together these used 2.9 vCPU-hours and 26 s of an H100."]}}